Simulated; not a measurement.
{"title": "Si₃H₈(g) + H* → Si₂H₅* + SiH₄(g), at a surface Ge atom on H-covered Ge(001)-2×1", "sort": "exchange with a surface group", "process": "epitaxy on Ge from the vapour, or its doping, pretreatment or contamination", "equation": "Si₃H₈(g) + H* → Si₂H₅* + SiH₄(g)", "surface": "H-covered Ge(001)-2×1: rows of dimers, eight to a cell. Each dangling bond bears H. The site is a surface Ge atom. In the equation, * marks a group on the surface.", "molecules": ["trisilane"], "series": [{"series": "exchange with a surface group, as the reaction changes (crystal: Ge; face: (001)-2×1; cover of the other sites: H; at a surface Ge atom)", "what_changes": "the reaction", "here": "Si₃H₈(g) + H* → Si₂H₅* + SiH₄(g)"}, {"series": "exchange with a surface group, as the crystal changes (reaction: Si₃H₈(g) + H* → Si₂H₅* + SiH₄(g); face: (001)-2×1; cover of the other sites: H)", "what_changes": "the crystal", "here": "Ge, at a surface Ge atom"}, {"series": "exchange with a surface group, as the face changes (reaction: Si₃H₈(g) + H* → Si₂H₅* + SiH₄(g); crystal: Ge; cover of the other sites: H; at a surface Ge atom)", "what_changes": "the face", "here": "(001)-2×1"}, {"series": "exchange with a surface group, as the site's atoms change (reaction: Si₃H₈(g) + H* → Si₂H₅* + SiH₄(g); crystal: Ge; face: (001)-2×1; cover of the other sites: H)", "what_changes": "the site's atoms", "here": "at a surface Ge atom"}], "method": {"slab": "The slab has 7 atomic layers, and was built at the bulk's r²SCAN+rVV10 lattice constants. Its lowest two layers are held, as is the underside's ending of H. The top's reconstruction and cover were chosen, and weren't tested against others. For this record DFT relaxed all but the 64 held atoms of the slab's 160 (Ge₁₁₂H₄₈), in a periodic cell of 16.00 by 16.00 Å at 90° (2.56 nm²) that is 27.5 Å high.", "dft": "Plane-wave PAW DFT in our DFT code, with a cutoff of 510 eV (around which the plane waves fade out), the single k-point (0.25, 0.25), Gaussian smearing of 0.02 eV and a dipole correction. Each gas is one molecule in a box, at the same cutoff. Structures were converged on r²SCAN+rVV10's own forces, to 0.03 eV/Å unless a doubt says otherwise, by our optimiser, in which a learned potential only chooses the next point. Each energy is then a single point with a search for lower electronic states, magnetic ones included. The values in HSE06-D3(BJ), rev-vdW-DF2, RPBE and ωB97M-V are such single points on r²SCAN+rVV10's structures, and not those methods' own minima or saddles. RPBE has no dispersion term, so can put a state that dispersion binds, as it does a large adsorbed molecule, far too high.", "search": "Paths were searched with the potential PET-MAD (PET-MAD-S 1.6, learned from r²SCAN without spin), with D3(BJ) added. From 2 choices of reacting atoms it relaxed 112 poses with the bonds half made, tried to climb from 16 of them to saddles, and drove the bonds from 10 other starts, and found 4 paths, repeats included. The choices were of these sorts: the two bonds swap partners; the molecule's Si atom gives one of its own H atoms to the leaving group, and takes the surface's. 3 of the lowest paths were then tried in DFT. The record gives one that runs downhill from the gas if there is one, and otherwise the lowest, preferring those without side reactions. Each saddle has a negative curvature in DFT, and was followed down on both sides. A lower path, or another reaction altogether, may exist. Any barrier between the gas and the path's start wasn't searched for in DFT.", "clusters": "A value “on a cluster” is the slab's in ωB97M-V, plus the named method's less ωB97M-V's on H18Ge4Si3, which is cut from each structure around the reacting atoms, with H on its 8 cut bonds. A gas is its own cluster. Those runs are our DFT code's, all-electron and scalar-relativistic, with the functionals in x2c-TZVPPall with added diffuse functions, and with no counterpoise correction. CCSD(T) is on restricted Hartree–Fock orbitals, with a frozen core and frozen natural orbitals, in x2c-TZVPPall, and MP2 adds the step to x2c-QZVPPall with diffuse functions, without extrapolating. Whatever the cluster leaves out, such as most of a molecule's binding by dispersion, stays the hybrid's. As a test of the cut, the change from r²SCAN+rVV10 to ωB97M-V in the barrier differs by 0.05 eV between cluster and slab, or 3% of that value.", "zero_point_terms": "They are harmonic, from the vibrations of 17 atoms at and around the reacting bonds, with all the others held. Each is for r²SCAN+rVV10's own states, and needn't suit a method whose value is between others.", "warnings": "The optimiser's points go through the program's interface for dynamics, which can warn of a trajectory's energy whenever the search jumps to an unrelated structure. A real change of electronic state at a given structure shows against its single point, and is then listed as a doubt."}, "known_errors": ["This sort of step hasn't been checked against measurements. Where 17 of our saddles' energies from the gas were set against experiments, mostly for small molecules on silicon and metals, r²SCAN+rVV10 was off by 0.38 eV on average (70% of their mean size), and too low in 16. On the same structures the error was 0.30 eV (55%) in rev-vdW-DF2, 0.28 eV (51%) in RPBE.", "In 94 random steps of this kind, a second search with two to four times the tries found a path more than 0.1 eV lower, or one with no barrier, in 6, where barriers averaged 1.0 eV. Six slower ones hadn't ended, and neither search can find a mechanism that wasn't among its routes.", "On our structures, mostly of non-metals, VASP's single points repeated 133 of r²SCAN+rVV10's barriers to 0.008 eV on average (1% of their mean size), and 159 reaction energies to 0.012 eV (1%). A finer k-mesh moved such values by under 0.01 eV on average (under 1%), and by 0.17 eV at most.", "Energies are electronic ones, extrapolated to no smearing, with no zero-point, thermal or entropy terms and no spin–orbit coupling. They hold for this slab and coverage, and the slab's size wasn't varied for this case."], "reacting_bonds": {"site_and_mechanism": "the molecule's Si atom gives one of its own H atoms to the leaving group, and takes the surface's", "bonds_to_form": ["Si161–Ge11", "Si161–H159", "H170–Si162"], "bonds_to_break": ["Si161–Si162", "Si161–H170", "Ge11–H159"]}, "outcome": "One saddle was found on the path.", "values": [{"quantity": "barrier", "definition": "The energy of the saddle less that of the path's start.", "eV": {"r²SCAN+rVV10": 1.85, "CCSD(T) on a cluster": 2.03, "HSE06-D3(BJ)": 1.85, "rev-vdW-DF2": 1.68, "RPBE": 1.52, "ωB97M-V": 1.94}, "agreement": "The slab's 4 methods with dispersion span 0.26 eV, or 14% of r²SCAN+rVV10's value.", "zero_point_term_to_add_eV": {"r²SCAN+rVV10": -0.06}}, {"quantity": "saddle's energy from the gas", "definition": "The energy of the saddle less that of the reactants apart. It's negative where the saddle lies below the gas's level.", "eV": {"r²SCAN+rVV10": 1.4, "CCSD(T) on a cluster": 1.42, "HSE06-D3(BJ)": 1.16, "rev-vdW-DF2": 1.25, "RPBE": 1.94, "ωB97M-V": 1.32}, "agreement": "The slab's 4 methods with dispersion agree on the sign, and span 0.24 eV, or 17% of r²SCAN+rVV10's value. RPBE, without dispersion, has the same sign as r²SCAN+rVV10.", "zero_point_term_to_add_eV": {"r²SCAN+rVV10": -0.03}}, {"quantity": "reverse barrier", "definition": "The energy of the saddle less that of the path's end.", "eV": {"r²SCAN+rVV10": 2.09, "CCSD(T) on a cluster": 2.3, "HSE06-D3(BJ)": 2.1, "rev-vdW-DF2": 1.96, "RPBE": 1.86, "ωB97M-V": 2.18}, "agreement": "The slab's 4 methods with dispersion span 0.22 eV, or 11% of r²SCAN+rVV10's value.", "zero_point_term_to_add_eV": {"r²SCAN+rVV10": -0.06}}, {"quantity": "largest rise", "definition": "Each method's own largest rise from one state to a later one, between the reactants and the products, among the states that it calculated. In r²SCAN+rVV10 it's from the path's start to the saddle.", "eV": {"r²SCAN+rVV10": 1.85, "CCSD(T) on a cluster": 2.03, "HSE06-D3(BJ)": 1.85, "rev-vdW-DF2": 1.68, "RPBE": 1.94, "ωB97M-V": 1.94}, "agreement": "The slab's 4 methods with dispersion span 0.26 eV, or 14% of r²SCAN+rVV10's value.", "zero_point_term_to_add_eV": {"r²SCAN+rVV10": -0.06}}, {"quantity": "adsorption energy", "definition": "The energy of the path's start less that of the reactants apart. It's negative where the gas binds, before it reacts. Only places near the reacting sites were searched.", "eV": {"r²SCAN+rVV10": -0.45, "CCSD(T) on a cluster": -0.61, "HSE06-D3(BJ)": -0.69, "rev-vdW-DF2": -0.42, "RPBE": 0.43, "ωB97M-V": -0.62}, "agreement": "The slab's 4 methods with dispersion agree on the sign, and span 0.27 eV, or 60% of r²SCAN+rVV10's value. RPBE, without dispersion, has the opposite sign to r²SCAN+rVV10.", "zero_point_term_to_add_eV": {"r²SCAN+rVV10": 0.03}}, {"quantity": "reaction energy", "definition": "The energy of the products apart less that of the reactants apart. It's negative where the step releases energy. The surface after was relaxed from this path's end, and may not be in its lowest form.", "eV": {"r²SCAN+rVV10": -0.52, "CCSD(T) on a cluster": -0.64, "HSE06-D3(BJ)": -0.68, "rev-vdW-DF2": -0.54, "RPBE": -0.06, "ωB97M-V": -0.62}, "agreement": "The slab's 4 methods with dispersion agree on the sign, and span 0.16 eV, or 31% of r²SCAN+rVV10's value. RPBE, without dispersion, has the same sign as r²SCAN+rVV10.", "zero_point_term_to_add_eV": {"r²SCAN+rVV10": 0.0}}, {"quantity": "reaction energy before anything leaves", "definition": "The energy of the path's end less that of the reactants apart.", "eV": {"r²SCAN+rVV10": -0.69, "CCSD(T) on a cluster": -0.88, "HSE06-D3(BJ)": -0.94, "rev-vdW-DF2": -0.7, "RPBE": 0.08, "ωB97M-V": -0.86}, "agreement": "The slab's 4 methods with dispersion agree on the sign, and span 0.25 eV, or 36% of r²SCAN+rVV10's value. RPBE, without dispersion, has the opposite sign to r²SCAN+rVV10.", "zero_point_term_to_add_eV": {"r²SCAN+rVV10": 0.03}}, {"quantity": "desorption energy of what leaves", "definition": "The energy of the products apart less that of the path's end. It includes the surface's relaxation afterwards, and no barrier to it was searched for.", "eV": {"r²SCAN+rVV10": 0.18, "CCSD(T) on a cluster": 0.24, "HSE06-D3(BJ)": 0.26, "rev-vdW-DF2": 0.17, "RPBE": -0.14, "ωB97M-V": 0.23}, "agreement": "The slab's 4 methods with dispersion agree on the sign, and span 0.09 eV, or 50% of r²SCAN+rVV10's value. RPBE, without dispersion, has the opposite sign to r²SCAN+rVV10.", "zero_point_term_to_add_eV": {"r²SCAN+rVV10": -0.03}}], "rate_constants": {"about": "log₁₀ of rates in s⁻¹ over one saddle at one site, by harmonic transition-state theory. Each takes its method's energies, and r²SCAN+rVV10's quantum vibrations of the atoms that the zero-point terms cover, with those under 50 cm⁻¹ raised to that. The spread is that of the methods with dispersion. It isn't the whole error, since tunnelling, other paths, anharmonic motion and the other atoms' entropy are left out. None is given where a barrier is too low for the theory, or from a molecule that the method binds by under 3kT. They haven't been checked against measurements, and aren't rates of growth or etching.", "tables": [{"of": "From the gas over the saddle. It's for a free site and an ideal gas at 1 Torr, and holds while adsorbed molecules mostly desorb again. None is given where they would mostly fill the site.", "rates": [{"celsius": 300, "log10_per_second": {"r²SCAN+rVV10": -11.2, "CCSD(T) on a cluster": -11.3, "HSE06-D3(BJ)": -9.1, "rev-vdW-DF2": -9.9, "RPBE": -16.0, "ωB97M-V": -10.5}, "spread_in_decades": 2.2}, {"celsius": 400, "log10_per_second": {"r²SCAN+rVV10": -9.2, "CCSD(T) on a cluster": -9.4, "HSE06-D3(BJ)": -7.5, "rev-vdW-DF2": -8.2, "RPBE": -13.3, "ωB97M-V": -8.7}, "spread_in_decades": 1.9}, {"celsius": 500, "log10_per_second": {"r²SCAN+rVV10": -7.8, "CCSD(T) on a cluster": -7.9, "HSE06-D3(BJ)": -6.3, "rev-vdW-DF2": -6.9, "RPBE": -11.4, "ωB97M-V": -7.3}, "spread_in_decades": 1.6}]}, {"of": "From the path's start over the saddle. The molecule can desorb instead, so this doesn't rank gases by how readily they react.", "rates": [{"celsius": 300, "log10_per_second": {"r²SCAN+rVV10": -2.7, "CCSD(T) on a cluster": -4.3, "HSE06-D3(BJ)": -2.8, "rev-vdW-DF2": -1.2, "RPBE": null, "ωB97M-V": -3.5}, "spread_in_decades": 3.1}, {"celsius": 400, "log10_per_second": {"r²SCAN+rVV10": -0.4, "CCSD(T) on a cluster": -1.7, "HSE06-D3(BJ)": -0.4, "rev-vdW-DF2": 0.9, "RPBE": null, "ωB97M-V": -1.0}, "spread_in_decades": 2.6}, {"celsius": 500, "log10_per_second": {"r²SCAN+rVV10": 1.4, "CCSD(T) on a cluster": 0.2, "HSE06-D3(BJ)": 1.4, "rev-vdW-DF2": 2.5, "RPBE": null, "ωB97M-V": 0.8}, "spread_in_decades": 2.3}]}, {"of": "Backwards from the path's end over the saddle. The molecule can desorb instead, so this doesn't rank gases by how readily they react.", "rates": [{"celsius": 300, "log10_per_second": {"r²SCAN+rVV10": null, "CCSD(T) on a cluster": -7.9, "HSE06-D3(BJ)": -6.2, "rev-vdW-DF2": null, "RPBE": null, "ωB97M-V": -6.8}}, {"celsius": 400, "log10_per_second": {"r²SCAN+rVV10": null, "CCSD(T) on a cluster": -4.9, "HSE06-D3(BJ)": -3.5, "rev-vdW-DF2": null, "RPBE": null, "ωB97M-V": -4.0}}, {"celsius": 500, "log10_per_second": {"r²SCAN+rVV10": null, "CCSD(T) on a cluster": -2.8, "HSE06-D3(BJ)": -1.5, "rev-vdW-DF2": null, "RPBE": null, "ωB97M-V": -2.0}}]}]}, "states": {"about": "All of these are r²SCAN+rVV10's, unless a key names another method. An atom's number is its place in the cell, and a bonded neighbour is any atom within about 1.3 times the sum of the covalent radii, which at a saddle can be a mere contact. Energies count from the surface before the step, with any arriving gas far away. An imaginary wavenumber is from DFT's curvature along a direction that the optimiser's model gave, so its size is a lower limit. Stiff vibrations are the harmonic ones above 1300 cm⁻¹, of the atoms around the reacting bonds alone. Bader's charges are left out where their basins were doubtful, and on a slab with covalent bonds between like atoms, where their signs can mislead. Löwdin's are on another scale, and are too positive by the electrons that their orbitals miss, as their mean shows. A slab's gap and edges are those of the whole thin slab at its k-points, surface states and underside included, so they aren't the material's own. Those points omit Γ, so they can overstate even the slab's gap, and serve only to compare states. Where a molecule has no bound empty level, its LUMO is a state of its box. The dipole is the whole cell's, and is positive where its positive end is on top.", "in_order": [{"state": "the surface before the step", "is": "a minimum", "lengths_Å": {"Ge11–H159": 1.54}, "stiff_vibrations_per_cm": [2048, 2054], "bonded_neighbours_Å": {"Ge11": "H159 1.54, Ge23 2.45, Ge27 2.45, Ge12 2.50", "H159": "Ge11 1.54"}, "loewdin_charges_e": {"Ge11": 0.1, "H159": -0.02, "mean of all atoms": 0.03}, "gap_eV": {"r²SCAN+rVV10": 1.78, "HSE06-D3(BJ)": 2.17}, "band_edges_from_the_vacuum_eV": {"r²SCAN+rVV10": {"highest_filled": -5.12, "lowest_empty": -3.34}, "HSE06-D3(BJ)": {"highest_filled": -5.29, "lowest_empty": -3.12}}, "dipole_e_Å": 0.2}, {"state": "the arriving gas", "is": "a molecule of Si₃H₈", "lengths_Å": {"H170–Si162": 3.16, "Si161–Si162": 2.34, "Si161–H170": 1.49}, "stiff_vibrations_per_cm": [2191, 2198, 2209, 2213, 2217, 2218, 2220, 2222], "bonded_neighbours_Å": {"Si161": "H171 1.49, H170 1.49, Si162 2.34, Si166 2.34", "Si162": "H163 1.48, H165 1.49, H164 1.49, Si161 2.34", "H170": "Si161 1.49"}, "loewdin_charges_e": {"Si161": 0.24, "Si162": 0.4, "H170": -0.06, "mean of all atoms": 0.05}, "homo_lumo_gap_eV": {"r²SCAN+rVV10": 6.35, "HSE06-D3(BJ)": 6.88}}, {"state": "the path's start", "is": "a minimum", "energy_eV": -0.45, "lengths_Å": {"Si161–Ge11": 4.13, "Si161–H159": 2.96, "H170–Si162": 3.14, "Si161–Si162": 2.34, "Si161–H170": 1.49, "Ge11–H159": 1.54}, "bonded_neighbours_Å": {"Ge11": "H159 1.54, Ge23 2.45, Ge27 2.45, Ge12 2.49", "H159": "Ge11 1.54", "Si161": "H170 1.49, H171 1.49, Si162 2.34, Si166 2.35", "Si162": "H164 1.49, H163 1.49, H165 1.49, Si161 2.34", "H170": "Si161 1.49"}, "loewdin_charges_e": {"Ge11": 0.1, "H159": -0.04, "Si161": 0.21, "Si162": 0.39, "H170": -0.05, "mean of all atoms": 0.03}, "gap_eV": {"r²SCAN+rVV10": 1.78, "HSE06-D3(BJ)": 2.17}, "dipole_e_Å": 0.15}, {"state": "the saddle", "is": "a saddle", "energy_eV": 1.4, "lengths_Å": {"Si161–Ge11": 3.53, "Si161–H159": 2.07, "H170–Si162": 1.62, "Si161–Si162": 2.82, "Si161–H170": 1.67, "Ge11–H159": 1.57}, "angles_deg": {"Si162–Si161–Ge11": 144, "H170–Si161–Ge11": 170, "H159–Ge11–Si161": 16, "Si162–Si161–H159": 148, "H170–Si161–H159": 176, "Ge11–H159–Si161": 151, "Si161–Si162–H170": 31, "Si161–H170–Si162": 118}, "imaginary_wavenumber_per_cm": 124, "bonded_neighbours_Å": {"Ge11": "H159 1.57, Ge23 2.44, Ge27 2.45, Ge12 2.49", "H159": "Ge11 1.57", "Si161": "H171 1.52, H170 1.67, Si166 2.38, Si162 2.82", "Si162": "H165 1.48, H163 1.48, H164 1.48, H170 1.62, Si161 2.82", "H170": "Si162 1.62, Si161 1.67"}, "loewdin_charges_e": {"Ge11": 0.13, "H159": -0.05, "Si161": 0.01, "Si162": 0.63, "H170": -0.05, "mean of all atoms": 0.03}, "gap_eV": {"r²SCAN+rVV10": 1.78, "HSE06-D3(BJ)": 2.17}, "dipole_e_Å": 0.16}, {"state": "the path's end", "is": "a minimum", "energy_eV": -0.69, "lengths_Å": {"Si161–Ge11": 2.39, "Si161–H159": 1.49, "H170–Si162": 1.48, "Si161–Si162": 5.49, "Si161–H170": 4.17, "Ge11–H159": 3.24}, "bonded_neighbours_Å": {"Ge11": "Si161 2.39, Ge23 2.46, Ge27 2.46, Ge12 2.50", "H159": "Si161 1.49", "Si161": "H159 1.49, H171 1.49, Si166 2.34, Ge11 2.39", "Si162": "H170 1.48, H165 1.48, H164 1.48, H163 1.48", "H170": "Si162 1.48"}, "loewdin_charges_e": {"Ge11": -0.02, "H159": -0.05, "Si161": 0.27, "Si162": 0.54, "H170": -0.08, "mean of all atoms": 0.03}, "gap_eV": {"r²SCAN+rVV10": 1.77, "HSE06-D3(BJ)": 2.16}, "dipole_e_Å": 0.23}, {"state": "the surface after the step", "is": "a minimum", "lengths_Å": {"Si161–Ge11": 2.39, "Si161–H159": 1.49, "Ge11–H159": 3.24}, "stiff_vibrations_per_cm": [2047, 2179, 2192, 2196, 2209, 2221], "bonded_neighbours_Å": {"Ge11": "Si161 2.39, Ge23 2.46, Ge27 2.46, Ge12 2.50", "H159": "Si161 1.49", "Si161": "H159 1.49, H171 1.49, Si166 2.34, Ge11 2.39"}, "loewdin_charges_e": {"Ge11": -0.03, "H159": -0.05, "Si161": 0.28, "mean of all atoms": 0.03}, "gap_eV": {"r²SCAN+rVV10": 1.77, "HSE06-D3(BJ)": 2.16}, "band_edges_from_the_vacuum_eV": {"r²SCAN+rVV10": {"highest_filled": -5.1, "lowest_empty": -3.33}, "HSE06-D3(BJ)": {"highest_filled": -5.27, "lowest_empty": -3.11}}, "dipole_e_Å": 0.22}, {"state": "the leaving gas", "is": "a molecule of SiH₄", "lengths_Å": {"H170–Si162": 1.48}, "stiff_vibrations_per_cm": [2237, 2243, 2243, 2243], "bonded_neighbours_Å": {"Si162": "H170 1.48, H164 1.48, H165 1.48, H163 1.48", "H170": "Si162 1.48"}, "loewdin_charges_e": {"Si162": 0.56, "H170": -0.08, "mean of all atoms": 0.05}, "homo_lumo_gap_eV": {"r²SCAN+rVV10": 8.81, "HSE06-D3(BJ)": 9.02}}]}, "structures": {"about": "Positions in Å of the reacting groups and the atoms that hold them, with the vacuum along +z. The slab is periodic in its plane, so two bonded atoms may be printed a cell apart. The minima and saddles are r²SCAN+rVV10's.", "the path's start": "Ge11 8.79 8.00 15.32; Ge12 11.28 8.00 15.32; Ge23 8.12 6.00 14.08; Ge27 8.12 10.00 14.08; H159 8.30 7.99 16.78; Si161 5.91 6.72 17.99; Si162 4.03 5.90 19.12; H163 2.78 6.13 18.35; H164 4.15 4.45 19.40; H165 3.90 6.62 20.42; Si166 5.95 9.08 18.00; H167 7.13 9.57 18.74; H168 6.00 9.62 16.61; H169 4.73 9.61 18.66; H170 7.12 6.21 18.68; H171 5.94 6.21 16.59", "the saddle": "Ge11 8.77 7.99 15.28; Ge12 11.27 8.00 15.32; Ge23 8.12 5.98 14.06; Ge27 8.11 10.02 14.08; H159 8.29 7.89 16.78; Si161 7.11 7.04 18.25; Si162 4.57 6.87 19.48; H163 3.90 5.72 18.84; H164 4.43 6.80 20.96; H165 4.03 8.15 19.00; Si166 6.65 9.34 18.61; H167 7.93 10.09 18.49; H168 5.68 9.95 17.66; H169 6.13 9.60 19.99; H170 6.14 6.45 19.48; H171 6.04 6.72 17.23", "the path's end": "Ge11 8.73 7.99 15.37; Ge12 11.23 8.00 15.34; Ge23 8.13 6.01 14.05; Ge27 8.12 9.99 14.07; H159 8.72 7.69 18.59; Si161 7.70 7.82 17.52; Si162 2.60 6.42 18.98; H163 1.97 5.96 17.71; H164 2.10 5.60 20.10; H165 2.26 7.85 19.20; Si166 6.30 9.65 17.94; H167 7.05 10.73 18.63; H168 5.79 10.19 16.65; H169 5.15 9.26 18.79; H170 4.07 6.27 18.87; H171 6.89 6.57 17.50"}, "run_times": ["relaxations with the learned potential PET-MAD and D3(BJ) (160 atoms): 31 s on 8 vCPUs (AMD EPYC).", "search for the step's paths with the learned potential PET-MAD and D3(BJ) (171 atoms): 5,826 s on 16 vCPUs (AMD EPYC).", "r²SCAN+rVV10 relaxation in our DFT code, with the learned potential PET-MAD choosing the steps, 5 runs (160 to 171 atoms): 102 to 405 s each on 16 vCPUs (AMD EPYC, Intel Xeon).", "r²SCAN+rVV10 single point in our DFT code, with a search for lower electronic states, 8 runs (160 to 171 atoms): 235 to 871 s each on 16 vCPUs (AMD EPYC, Intel Xeon).", "r²SCAN+rVV10 relaxation of a molecule in our DFT code, with the learned potential PET-MAD choosing the steps, 2 runs (5 to 11 atoms): 22 to 51 s each on 8 vCPUs (AMD EPYC, Intel Xeon).", "r²SCAN+rVV10 single point of a molecule in our DFT code, with a search for lower electronic states, 2 runs (5 to 11 atoms): 29 to 31 s each on 8 vCPUs (AMD EPYC, AMD EPYC 9755).", "r²SCAN+rVV10 search for saddles and their ends in our DFT code, with the learned potential PET-MAD choosing the steps (171 atoms): 9,875 s on 16 vCPUs (Intel Xeon).", "rev-vdW-DF2 single point of a molecule in our DFT code, with a search for lower electronic states, 2 runs (5 to 11 atoms): 13 to 22 s each on 8 vCPUs (AMD EPYC, Intel Xeon).", "RPBE single point of a molecule in our DFT code, with a search for lower electronic states, 2 runs (5 to 11 atoms): 8 to 9 s each on 8 vCPUs (AMD EPYC, AMD EPYC 9755).", "HSE06-D3(BJ) single point of a molecule in our DFT code, with a search for lower electronic states, 2 runs (5 to 11 atoms): 23 to 28 s each on 8 vCPUs (AMD EPYC, Intel Xeon).", "ωB97M-V single point of a molecule in our DFT code, with a search for lower electronic states, 2 runs (5 to 11 atoms): 63 to 118 s each on 8 vCPUs (AMD EPYC 9755, Intel Xeon).", "rev-vdW-DF2 single point in our DFT code, with a search for lower electronic states (160 atoms): 142 s on 16 vCPUs (AMD EPYC).", "RPBE single point in our DFT code, with a search for lower electronic states (160 atoms): 141 s on 16 vCPUs (AMD EPYC).", "HSE06-D3(BJ) single point in our DFT code, with a search for lower electronic states (160 atoms): 40 s on one H200.", "ωB97M-V single point in our DFT code, with a search for lower electronic states (160 atoms): 113 s on one H200.", "rev-vdW-DF2 single points on 4 structures in our DFT code, with a search for lower electronic states (171 atoms): 1,561 s on 16 vCPUs (Intel Xeon).", "RPBE single points on 4 structures in our DFT code, with a search for lower electronic states (171 atoms): 943 s on 16 vCPUs (Intel Xeon).", "HSE06-D3(BJ) single points on 4 structures in our DFT code, with a search for lower electronic states (171 atoms): 172 s on one H100.", "ωB97M-V single points on 4 structures in our DFT code, with a search for lower electronic states (171 atoms): 567 s on one H100.", "r²SCAN+rVV10 force constants by finite differences in our DFT code, 5 runs (160 to 171 atoms): 910 to 8,050 s each on 16 vCPUs (AMD EPYC, AMD EPYC 9755, Intel Xeon, Intel Xeon 6975P-C).", "r²SCAN+rVV10 force constants by finite differences in our DFT code, 2 runs (5 to 11 atoms): 82 to 328 s each on 8 vCPUs (AMD EPYC, AMD EPYC 9755).", "single points of a molecule or a capped cluster in HSE06-D3(BJ), ωB97M-V, r²SCAN+rVV10, in a triple-zeta basis, in our DFT code, 7 runs (5 to 25 atoms): 5 to 46 s each on 8 vCPUs (AMD EPYC, Intel Xeon).", "CCSD(T) of a molecule or a capped cluster in a triple-zeta basis, with MP2 in a quadruple-zeta one, in our DFT code, 2 runs (14 to 20 atoms): 45 to 167 s each on 16 vCPUs (AMD EPYC, Intel Xeon).", "CCSD(T) of a molecule or a capped cluster in a triple-zeta basis, with MP2 in a quadruple-zeta one, in our DFT code, 2 runs (5 to 11 atoms): 5 to 20 s each on 8 vCPUs (AMD EPYC, Intel Xeon).", "CCSD(T) of a molecule or a capped cluster in a triple-zeta basis, with MP2 in a quadruple-zeta one, in our DFT code, 3 runs (25 atoms): 143 to 251 s each on 32 vCPUs (AMD EPYC, Intel Xeon)."]}